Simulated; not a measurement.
{"formula": "RbSb4F13", "space_group": "I4/m", "property": "infrared spectrum", "method": {"name": "r²SCAN+rVV10, from the harmonic vibrations at Γ and the Born charges, with the response to a field in r²SCAN", "program": "dft", "known_error": "In our tests of r²SCAN on 200 measured infrared and Raman lines of 41 crystals, half of the frequencies were within 1.6% and nine in ten within 7%, soft ones worst, but no intensity was compared with a measurement."}, "notes": ["By symmetry, the optical modes are 7Ag + 7Bg + 5Eg, seen in Raman spectra alone; 6Au + 8Eu, seen in infrared spectra alone; and 5Bu, seen in neither.", "Only a few kinds of bond are examined in naming a mode's motion, so it may also stretch others.", "An imaginary frequency means that in r²SCAN+rVV10 the crystal would distort along that vibration.", "The lines are at their harmonic, transverse frequencies, and a negative one is imaginary. Stability away from Γ wasn't calculated. Intensities are areas, averaged over directions and for a mole of the formula as it's written. A relative one has the largest as 100, and is null where symmetry forbids the line. Brackets give the direction of the field that is absorbed. Only the main shares of the kinetic energy are given.", "The values leave out spin–orbit coupling.", "The remaining notes are on the crystal's structure and ground state.", "The gap of a halide in r²SCAN+rVV10 is typically 25 to 35% too narrow, by our tests."], "caution": "The crystal's structure or ground state is in some doubt; see the notes after the results.", "structure": {"cell": {"a": 9.95, "c": 5.753}, "sites": [["Rb", "2a", 0, 0, 0], ["Sb", "8h", 0.2233, 0.4976, 0], ["F", "2b", 0, 0, 0.5], ["F", "8h", 0.0654, 0.6178, 0], ["F", "16i", 0.1151, 0.2087, 0.2596]], "relaxed_in": "r²SCAN+rVV10", "starting_structure": "a calculated one from the Materials Cloud three-dimensional crystals database, as copied in the data set Massive Atomic Diversity"}, "values": {"infrared_active_lines": 14, "strongest_line_cm-1": null, "as_calculated_for_the_unstable_structure": {"strongest_line_cm-1": 490, "its_intensity_km_per_mol": 1244, "total_intensity_km_per_mol": 4370, "highest_polar_longitudinal_frequency_cm-1": 607, "lines": [{"frequency_cm-1": -122, "symmetry": "Eu (⊥ c)", "relative_intensity": 47, "raman_active": false, "kinetic_energy": "F 71%, Sb 27%"}, {"frequency_cm-1": -27, "symmetry": "Bu", "relative_intensity": null, "raman_active": false, "kinetic_energy": "Sb 58%, F 42%", "motion": "shifts SbF₃ groups"}, {"frequency_cm-1": -24, "symmetry": "Eg", "relative_intensity": null, "raman_active": true, "kinetic_energy": "F 54%, Sb 46%", "motion": "shifts SbF₃ groups"}, {"frequency_cm-1": 10, "symmetry": "Bg", "relative_intensity": null, "raman_active": true, "kinetic_energy": "Sb 82%, F 18%", "motion": "shifts SbF₃ groups"}, {"frequency_cm-1": 64, "symmetry": "Ag", "relative_intensity": null, "raman_active": true, "kinetic_energy": "Sb 78%, F 22%", "motion": "shifts SbF₃ groups"}, {"frequency_cm-1": 65, "symmetry": "Eu (⊥ c)", "relative_intensity": 4, "raman_active": false, "kinetic_energy": "F 37%, Sb 34%, Rb 29%"}, {"frequency_cm-1": 75, "symmetry": "Au (∥ c)", "relative_intensity": 5, "raman_active": false, "kinetic_energy": "F 89%", "motion": "turns SbF₃ groups"}, {"frequency_cm-1": 101, "symmetry": "Bu", "relative_intensity": null, "raman_active": false, "kinetic_energy": "F 100%", "motion": "turns SbF₃ groups"}, {"frequency_cm-1": 108, "symmetry": "Eg", "relative_intensity": null, "raman_active": true, "kinetic_energy": "F 70%, Sb 30%", "motion": "turns SbF₃ groups"}, {"frequency_cm-1": 108, "symmetry": "Ag", "relative_intensity": null, "raman_active": true, "kinetic_energy": "Sb 72%, F 28%", "motion": "shifts SbF₃ groups"}, {"frequency_cm-1": 123, "symmetry": "Bg", "relative_intensity": null, "raman_active": true, "kinetic_energy": "Sb 77%, F 23%", "motion": "shifts SbF₃ groups"}, {"frequency_cm-1": 124, "symmetry": "Au (∥ c)", "relative_intensity": 1, "raman_active": false, "kinetic_energy": "Rb 63%, F 28%"}, {"frequency_cm-1": 125, "symmetry": "Eu (⊥ c)", "relative_intensity": 10, "raman_active": false, "kinetic_energy": "Rb 56%, F 29%"}, {"frequency_cm-1": 126, "symmetry": "Bu", "relative_intensity": null, "raman_active": false, "kinetic_energy": "F 75%, Sb 25%", "motion": "turns SbF₃ groups"}, {"frequency_cm-1": 138, "symmetry": "Eg", "relative_intensity": null, "raman_active": true, "kinetic_energy": "F 91%", "motion": "turns SbF₃ groups"}, {"frequency_cm-1": 140, "symmetry": "Au (∥ c)", "relative_intensity": 11, "raman_active": false, "kinetic_energy": "F 77%, Rb 20%", "motion": "turns SbF₃ groups"}, {"frequency_cm-1": 157, "symmetry": "Eu (⊥ c)", "relative_intensity": 7, "raman_active": false, "kinetic_energy": "F 77%, Sb 23%"}, {"frequency_cm-1": 185, "symmetry": "Bg", "relative_intensity": null, "raman_active": true, "kinetic_energy": "F 98%", "motion": "turns SbF₃ groups"}, {"frequency_cm-1": 200, "symmetry": "Ag", "relative_intensity": null, "raman_active": true, "kinetic_energy": "F 87%", "motion": "turns SbF₃ groups"}, {"frequency_cm-1": 206, "symmetry": "Au (∥ c)", "relative_intensity": 11, "raman_active": false, "kinetic_energy": "F 91%", "motion": "bends SbF₃ groups"}, {"frequency_cm-1": 222, "symmetry": "Bg", "relative_intensity": null, "raman_active": true, "kinetic_energy": "F 93%", "motion": "bends SbF₃ groups"}, {"frequency_cm-1": 224, "symmetry": "Ag", "relative_intensity": null, "raman_active": true, "kinetic_energy": "F 95%", "motion": "bends SbF₃ groups"}, {"frequency_cm-1": 240, "symmetry": "Eu (⊥ c)", "relative_intensity": 48, "raman_active": false, "kinetic_energy": "F 86%", "motion": "bends SbF₃ groups"}, {"frequency_cm-1": 243, "symmetry": "Bu", "relative_intensity": null, "raman_active": false, "kinetic_energy": "F 96%", "motion": "bends SbF₃ groups"}, {"frequency_cm-1": 248, "symmetry": "Eg", "relative_intensity": null, "raman_active": true, "kinetic_energy": "F 99%", "motion": "bends SbF₃ groups"}, {"frequency_cm-1": 277, "symmetry": "Eu (⊥ c)", "relative_intensity": 4, "raman_active": false, "kinetic_energy": "F 92%", "motion": "bends SbF₃ groups"}, {"frequency_cm-1": 279, "symmetry": "Au (∥ c)", "relative_intensity": 0, "raman_active": false, "kinetic_energy": "F 98%"}, {"frequency_cm-1": 295, "symmetry": "Ag", "relative_intensity": null, "raman_active": true, "kinetic_energy": "F 94%", "motion": "bends SbF₃ groups"}, {"frequency_cm-1": 301, "symmetry": "Bg", "relative_intensity": null, "raman_active": true, "kinetic_energy": "F 93%", "motion": "bends SbF₃ groups"}, {"frequency_cm-1": 486, "symmetry": "Bg", "relative_intensity": null, "raman_active": true, "kinetic_energy": "F 90%", "motion": "stretches Sb–F antisymmetrically"}, {"frequency_cm-1": 490, "symmetry": "Eu (⊥ c)", "relative_intensity": 100, "raman_active": false, "kinetic_energy": "F 90%", "motion": "stretches Sb–F antisymmetrically"}, {"frequency_cm-1": 499, "symmetry": "Ag", "relative_intensity": null, "raman_active": true, "kinetic_energy": "F 86%", "motion": "stretches Sb–F"}, {"frequency_cm-1": 526, "symmetry": "Bu", "relative_intensity": null, "raman_active": false, "kinetic_energy": "F 86%", "motion": "stretches Sb–F antisymmetrically"}, {"frequency_cm-1": 539, "symmetry": "Au (∥ c)", "relative_intensity": 63, "raman_active": false, "kinetic_energy": "F 86%", "motion": "stretches Sb–F antisymmetrically"}, {"frequency_cm-1": 544, "symmetry": "Eg", "relative_intensity": null, "raman_active": true, "kinetic_energy": "F 86%", "motion": "stretches Sb–F antisymmetrically"}, {"frequency_cm-1": 569, "symmetry": "Ag", "relative_intensity": null, "raman_active": true, "kinetic_energy": "F 88%", "motion": "stretches Sb–F"}, {"frequency_cm-1": 581, "symmetry": "Eu (⊥ c)", "relative_intensity": 40, "raman_active": false, "kinetic_energy": "F 87%", "motion": "stretches Sb–F symmetrically"}, {"frequency_cm-1": 609, "symmetry": "Bg", "relative_intensity": null, "raman_active": true, "kinetic_energy": "F 85%, Sb 15%", "motion": "stretches Sb–F symmetrically"}]}}, "ground_state": {"method": "r²SCAN+rVV10", "program": "dft", "energy_above_hull_meV_per_atom": 71, "magnetic_order": "none"}, "notes_on_the_results": {"notes": ["No line or strength counts as a value, since the structure is unstable.", "The Born charges, as means over directions and each element's atoms, are 1.33 for Rb, 3.38 for Sb and −1.14 for F. A line's dipole needn't follow from the mean Born charges, since their principal values run from −2.06 to −0.63 for F.", "The remaining notes are on the crystal's structure and ground state.", "The crystal lies 71 meV per atom above another structure of this formula, one built by analogy with a form of KSb₄F₁₃, in space group I-4."]}, "run_times": {"this_property": ["r²SCAN+rVV10 finite-difference Γ-point phonons with their ground state (18 atoms, 32 k-points): 86 s on 16 vCPUs (Intel Xeon).", "r²SCAN DFPT permittivity and Born charges with their ground state (18 atoms, 32 k-points, further k-points of its own for the field's response): 12 s on 4 vCPUs (AMD EPYC 9R45).", "Together these used 24 vCPU-minutes."]}}